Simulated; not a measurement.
{"formula": "Ta3W", "space_group": "P4/mmm", "property": "phonon-limited electrical resistivity", "method": {"name": "Harmonic phonons and their coupling to the electrons by linear response in r²SCAN, without spin–orbit coupling, and then the Boltzmann equation, whose result our own script scales to the converged plasma energy", "program": "dft", "known_error": "In our tests it gave 0.35 to 1.6 times the measured resistivities of 37 compounds, and typically 0.85 times."}, "notes": ["Its metals are perfectly ordered here, and a real alloy of them may not be. The resistivity is the ordered model's. Scattering by disorder is left out, and can far outweigh the phonons', so the disordered alloy's may be many times higher.", "The mesh of phonons stands for a supercell 11 Å wide. The electrons' smearing of 0.4 eV, with which the phonons were calculated, can hide a weak charge-density wave. For the sums over the Fermi surface, the phonons and their coupling were interpolated onto a much denser mesh.", "The resistivity that is given without an axis is the inverse of the conductivity's mean over directions, the mean free path is a mean too, and the plasma energy a root mean square.", "The mean free path isn't scaled to the converged plasma energy, and its convergence with the mesh for the Fermi surface wasn't checked. With an eighth of the points on the mesh for the Fermi surface, the resistivity comes out within 1%, and the wire's differs by under 1%. The full mesh's density of states is within 3% of the converged one. The phonons' own mesh wasn't refined.", "Spin–orbit coupling is left out, which may matter with Ta and W.", "In our tests on 20 superconductors, λ in r²SCAN was typically 1.5 times the value inferred from experiment."], "caution": "The crystal's structure or ground state is in some doubt; see the notes after the results.", "values": {"resistivity_300K_microohm_cm": 11, "resistivity_by_axis_300K_microohm_cm": {"a": 11, "c": 11}, "resistivity_rise_300K_percent_per_K": 0.35, "resistivity_77K_microohm_cm": 1.9, "resistivity_of_8nm_wire_along_best_of_three_axes_300K_microohm_cm": 17, "current_weighted_mean_free_path_300K_nm": 5.4, "drude_lifetime_300K_fs": 6.6, "electronic_thermal_conductivity_by_wiedemann_franz_300K_W_per_m_K": 66, "plasma_energy_eV": 8.2, "plasma_energy_by_axis_eV": {"a": 8.1, "c": 8.4}, "root_mean_square_fermi_speed_1e6_m_per_s": 0.67, "states_of_both_spins_at_fermi_level_per_eV_per_atom": 0.99, "electron_phonon_coupling_lambda": 0.7, "transport_electron_phonon_coupling": 0.66, "phonon_energy_below_which_half_of_the_transport_coupling_lies_meV": 15, "phonon_energy_below_which_half_of_the_resistivity_at_77K_lies_meV": 15}, "structure": {"cell": {"a": 4.615, "c": 3.265}, "sites": [["Ta", "1a", 0, 0, 0], ["Ta", "2e", 0, 0.5, 0.5], ["W", "1c", 0.5, 0.5, 0]], "relaxed_in": "r²SCAN", "starting_structure": "a calculated one from the Alexandria database"}, "ground_state": {"method": "r²SCAN", "program": "dft", "energy_above_hull_meV_per_atom": 28, "magnetic_order": "none"}, "notes_on_the_results": {"notes": ["In μΩ cm, the resistivity is 1207 times the transport coupling, λ_tr, over the square of the plasma energy in eV, times 0.97 for how fully 300 K excites the phonons, and times 0.96 for the rest: the current favours the states that scatter least, and the bands change within kT of the Fermi level. The rise with temperature and the value at 77 K are by Ziman's formula, which at 77 K lay 10 to 80% above the full Boltzmann equation in our tests.", "The wire is a square one along c, the best of three directions at right angles, whose walls scatter every electron diffusely. Wires in other directions may differ: in our two tests on cubic metals, they gave up to 7% more in NiAl, and about twice as much in ReO₃.", "The remaining notes are on the crystal's structure and ground state.", "The crystal lies 28 meV per atom above another structure of this formula, one from Alexandria in space group Immm."]}, "run_times": {"this_property": ["r²SCAN single point (4 atoms, 175 k-points): 3 s on 4 vCPUs (AMD EPYC).", "r²SCAN relaxation (4 atoms, 512 k-points, 4 steps): 7 s on 4 vCPUs (AMD EPYC).", "r²SCAN relaxation (4 atoms, 2,800 k-points, 4 steps): 11 s on 16 vCPUs (Intel Xeon).", "r²SCAN DFPT electron–phonon coupling with its ground state, Boltzmann resistivity and Eliashberg equations (4 atoms, 432 k-points, 16-point q-mesh, 8,192-point fine k- and q-mesh): 8.0 min on 16 vCPUs (Intel Xeon).", "Together these used 2.2 vCPU-hours."]}}